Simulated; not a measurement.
{"formula": "C3H6Cl4N3O2P3", "space_group": "Cmc2_1", "property": "effective masses", "method": {"name": "r²SCAN+rVV10 without spin–orbit coupling or phonons, as the bare bands' conductivity masses, averaged over each edge's carriers at 300 K", "program": "The DFT code and BoltzTraP2 26.3.1"}, "notes": ["A carrier's mass is the harmonic mean over directions.", "The distance to the next band is the least at one k-point, among the states within 0.1 eV of the edge.", "Values are capped at 50 mₑ. A heavier mass is only rough, and the interpolation's noise can make it far too light.", "Coordinates of k are in the reciprocal axes of the conventional cell.", "The remaining notes are on the crystal's structure and ground state.", "In a crystal of molecules, the gap in r²SCAN+rVV10 was typically 35 to 45% narrower than by G₀W₀ in our tests."], "caution": "Some of these results are doubtful; see the notes after them.", "structure": {"cell": {"a": 10.183, "b": 13.25, "c": 8.846}, "sites": [["C", "4a", 0, 0.0943, 0], ["C", "8b", 0.1216, 0.0352, 0.0413], ["H", "4a", 0, 0.1115, 0.8793], ["H", "4a", 0, 0.1651, 0.063], ["H", "8b", 0.1257, 0.0187, 0.1624], ["H", "8b", 0.2121, 0.0726, 0.0078], ["P", "4a", 0, 0.1326, 0.4737], ["P", "4a", 0, 0.3031, 0.6578], ["P", "4a", 0, 0.3243, 0.3476], ["O", "8b", 0.1227, 0.0608, 0.4587], ["N", "4a", 0, 0.1854, 0.6361], ["N", "4a", 0, 0.2059, 0.332], ["N", "4a", 0, 0.3731, 0.5113], ["Cl", "8b", 0.1516, 0.3437, 0.79], ["Cl", "8b", 0.1519, 0.3799, 0.2281]], "relaxed_in": "r²SCAN+rVV10", "starting_structure": "a measured one from the Crystallography Open Database"}, "values": {"electron_mass_mₑ": 2.1, "electron_masses_by_direction_mₑ": {"along c": 1.4, "along a": 1.4, "along b": "over 50"}, "electron_density_of_states_mass_mₑ": 3.4, "effective_density_of_conduction_states_at_300_K_per_cm3": 1.6e+20, "conduction_bottom_at": "Γ", "distance_to_the_next_conduction_band_eV": 0.09, "hole_mass_mₑ": 9.8, "hole_masses_by_direction_mₑ": {"along c": 6.2, "along b": 7.5, "along a": "over 50"}, "hole_density_of_states_mass_mₑ": 9.6, "effective_density_of_valence_states_at_300_K_per_cm3": 7.4e+20, "valence_top_at": "near k = (0, 0.47, 0)", "distance_to_the_next_valence_band_eV": 0.0}, "ground_state": {"method": "r²SCAN+rVV10", "program": "dft", "energy_above_hull_meV_per_atom": 179, "magnetic_order": "none"}, "notes_on_the_results": {"notes": ["The conduction band comes within 0.02 eV of its bottom at a point near k = (0, 0.47, 0) too.", "Electrons, whose edge lies at Γ: 1.36 mₑ along c, 1.44 along a and 110 along b, with a harmonic mean of 2.08. Their band comes within 0.02 eV of that edge at a point near k = (0, 0.47, 0), where the gap counts as direct. Their density-of-states mass, with all bands and valleys, is 3.37 mₑ. At the edge's own wavevector, the next band lies 0.20 eV higher. Among the states within 0.1 eV of the edge, that vertical distance falls to about 0.09 eV.", "Holes, whose edge lies at a point near k = (0, 0.47, 0): 6.24 mₑ along c, 7.49 along b and 81 along a, with a harmonic mean of 9.80. Their density-of-states mass, with all bands and valleys, is 9.58 mₑ. At the edge's own wavevector, the next band lies 0.15 eV lower. Among the states within 0.1 eV of the edge, that vertical distance falls to zero.", "The remaining notes are on the crystal's structure and ground state.", "Its volume ends 6% smaller than in the measured structure from which it began. The calculation leaves out thermal and zero-point expansion."], "on_the_method": {"known_error": "We have no test on crystals of molecules or on bands as narrow as its holes', whose masses depend strongly on the functional, and whose real carriers often hop as small polarons."}}, "run_times": {"this_property": ["r²SCAN+rVV10 single point with band energies, 5 runs (42 atoms, 16 k-points): from 19 s (bands at 24 k-points) to 99 s (bands at 320 k-points) on 16 vCPUs, summing to 4.3 min.", "r²SCAN+rVV10 single point with band energies (42 atoms, 16 k-points, bands at 1 k-point): 19 s on 4 vCPUs (AMD EPYC).", "BoltzTraP2, band interpolation and Boltzmann transport (42 atoms, 6 bands, 348 irreducible k-points): 3 s on 4 vCPUs (Intel Xeon).", "Together these used 71 vCPU-minutes."]}}